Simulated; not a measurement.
{"step": "CH3CCHCCH2* → CH2CCH* + CH3C*", "face": "θ-CuAl₂(101)", "about": "Part of a network of reactions for the thermal atomic layer deposition of CuAl2 on itself. The slab was cut from the crystal at rev-vdW-DF2's lattice (a = 6.044, c = 4.870 Å), and is 6.3 Å thick, with its lowest 42% of atoms held and Al and Cu outermost. In rev-vdW-DF2 its surface energy is 20% above that of the lowest face that was tried, (001), at chemical potentials midway between those of the film's equilibria with its two neighbouring solids. In rev-vdW-DF2's tests of this slab with Cl, CO and an adatom, a finer k-mesh than the energies' moved an energy of adsorption by up to 0.03 eV (2.5%), a wider cell (where the site was the same) by 0.01 eV (1.1%), and more held layers by 0.11 eV (10.4%), where the percentages are of those energies' mean size. By rev-vdW-DF2's static energies this ending would take up more Al even at the film's Al-poor limit, so a lone fragment here binds to a face that would probably be partly covered. The film is taken to be this form of the crystal, though it may grow in another, or be amorphous.", "method": "Plane-wave PAW DFT in our DFT code. rev-vdW-DF2 made the structures and vibrations, from starts that learned potentials proposed, and r²SCAN+rVV10, optB88-vdW and RPBE are single points on those structures. optB88-vdW is close kin to rev-vdW-DF2, so their agreement shows little, and RPBE has no dispersion, so it binds large fragments too weakly. A star marks what is adsorbed. Each fragment is alone in its cell on a clean face, where a film that grows is crowded and rough. Energies are electronic, with no zero-point energy unless they say so. The slab is Al48Cu24, with its lowest 30 atoms held, in a cell of 1.41 nm² by 22.5 Å, with a dipole correction. Its k-mesh is 2×2 shifted for structures and 3×3 shifted for energies, which are extrapolated from a Gaussian smearing of 0.2 eV. Each energy had a search for lower electronic states. rev-vdW-DF2's also tested for a magnet, and the other methods have spin only where it found one. Wavenumbers are with the slab held still, so by the reduced mass the stretch of a bond to one of its atoms is too low, by up to about half where that atom is much the lighter. Reactants and products are each at their lowest found, and apart, from runs that aren't among those timed here. Atoms count as bonded within 1.22 times the sum of their covalent radii plus 0.1 Å, and hollows of different stacking aren't told apart.", "search": "The learned potential PET-MAD began 18 scans and 40 guesses with the bonds half made, and refined the lowest, which it also tried at 24 other places. Another learned potential climbed from 32 copies of the lowest tops. DFT tried 1 of the lowest paths, and a lower one may exist. Moves between sites and conformers are taken to be faster than the step. One calculator jumped between all these structures, which is the likely cause of any warning on its trajectory's energy.", "known_errors": ["Against 15 barriers of small molecules on Ru, Rh, Ir and NiAl, derived from measurements (three are those of functionals that match molecular beams, one of them RPBE), the mean absolute error was 0.41 eV (46% of the mean size) in rev-vdW-DF2, 0.50 (55%) in r²SCAN+rVV10, 0.35 (39%) in optB88-vdW and 0.16 (18%) in RPBE. On average rev-vdW-DF2 put the 7 from the gas 0.56 eV (77%) too low, the 5 splittings on the surface 0.29 eV (31%) too low and the 3 recombinations 0.28 eV (22%) too high. In rev-vdW-DF2, 29 differences between them of over 0.2 eV (0.87 on average) were 58% off, and 86% had the right sign. So rev-vdW-DF2 missed our pass mark (0.2 eV and 25%, with differences under 50% off and 85% right in sign). RPBE met it. Trends between faces are barely tested. No measured case had a halogen, a precursor or a large ligand, or was on Mo or a silicide.", "A random 162 steps were searched again on PET-MAD alone, about three times as hard and from another seed. In rev-vdW-DF2 its top was over 0.1 eV lower (about 14% of a typical barrier) in 24, and that much higher in 11. Only 10 of the lower ones were converged saddles that lead to the products, and those were at most 0.5 eV lower.", "As a test of the program alone, VASP made r²SCAN+rVV10 single points on the same structures for 1099 steps of smaller fragments without spin. Its barriers differed from our DFT code's by a mean 0.004 eV (0.6% of their mean size), and by at most 0.03."], "outcome": "The top is a saddle that was converged on DFT's forces, with a negative curvature along its mode. DFT relaxations from its two sides gave the structures before and after it. Those could stop at 0.05 eV/Å, so either may be a shelf and no true minimum.", "top_above_the_reactants_eV": {"rev-vdW-DF2": 1.78, "r²SCAN+rVV10": 1.83, "optB88-vdW": 1.77, "RPBE": 1.98, "range": "0.21 eV, 11% of their mean size (0.06 eV without RPBE)"}, "reaction_energy_eV": {"rev-vdW-DF2": 0.76, "r²SCAN+rVV10": 0.76, "optB88-vdW": 0.72, "RPBE": 0.74, "range": "0.04 eV, 5% of their mean size (0.04 eV without RPBE)", "signs": "agree"}, "rates": {"about": "By transition-state theory, at kT/h over the highest in free energy of the top and the two sides, with no tunnelling, diffusion or count of equivalent paths. Where two fragments meet, a constant is per site, and is to be multiplied by both coverages. The adsorbate's atoms vibrate harmonically on a rigid slab, with imaginary modes and those under 50 cm⁻¹ raised to that, which understates the entropy of what is loosely bound.", "°C": [200, 300, 400], "forward": {"rev-vdW-DF2_zero_point_change_to_the_top_eV": -0.11, "rev-vdW-DF2_prefactor_over_the_top_at_300_°C_per_s": "4.1e+12", "log10_rate_constant_per_s": {"rev-vdW-DF2": [-5.2, -2.1, 0.2], "r²SCAN+rVV10": [-5.8, -2.5, -0.2], "optB88-vdW": [-5.2, -2.0, 0.2], "RPBE": [-7.3, -3.8, -1.3], "range": [2.1, 1.8, 1.5], "range_without_RPBE": [0.6, 0.5, 0.4]}}, "backward": {"rev-vdW-DF2_zero_point_change_to_the_top_eV": -0.04, "rev-vdW-DF2_prefactor_over_the_top_at_300_°C_per_s": "6.6e+12", "log10_rate_constant_per_s": {"rev-vdW-DF2": [2.4, 4.3, 5.6], "r²SCAN+rVV10": [1.8, 3.8, 5.2], "optB88-vdW": [2.1, 4.0, 5.3], "RPBE": [0.1, 2.4, 4.0], "range": [2.3, 1.9, 1.6], "range_without_RPBE": [0.6, 0.5, 0.4]}}}, "in_rev-vdW-DF2": {"apart": {"CH3CCHCCH2*": "C to 1 Al; C to 1 Al and 1 Cu (×2); C to 1 Cu", "CH2CCH*": "C to 1 Al and 1 Cu (×2); C to 1 Al", "CH3C*": "C to 2 Al and 1 Cu"}, "along_the_path": {"before": {"eV_against_the_top_on_the_structures_mesh": -0.43, "parting_C5–C7_Å": 1.5, "bonded": "C to 1 Al; C to 3 Al; C to 2 Al and 1 Cu (×2)"}, "top": {"eV_against_the_top_on_the_structures_mesh": 0.0, "parting_C5–C7_Å": 2.08, "bonded": "C to 1 Al; C to 2 Al; C to 2 Al and 1 Cu (×2)"}, "after": {"eV_against_the_top_on_the_structures_mesh": -0.26, "parting_C5–C7_Å": 2.83, "bonded": "C to 1 Al; C to 2 Al; C to 2 Al and 1 Cu (×2)"}}, "at_the_top": {"bonds_to_the_slab_Å": {"C1–Al(s)": [2.03], "C4–Al(s)": [2.06, 2.08], "C5–Cu(s)": [2.06], "C5–Al(s)": [2.11, 2.31], "C7–Al(s)": [1.99, 2.02], "C7–Cu(s)": [2.1]}, "own_bonds_Å": {"C1–C4": 1.53, "C4–C5": 1.49, "C7–C8": 1.52}, "bader_charge_e": -3.7, "bader_charges_e": {"C1": -0.63, "C4": -1.12, "C5": -0.69, "C7": -1.35, "C8": 0.04}, "work_function_eV": {"clean": 4.6, "with_it": 4.26}, "d_band_centre_of_the_bonded_atoms_when_clean_eV": -3.3, "largest_move_of_a_slab_atom_Å": 0.93, "wavenumbers_cm-1": "185i 120 140 190 206 270 316 332 384 422 466 494 550 576 864 911 943 978 998 1010 1047 1063 1129 1347 1375 1424 1428 2820 2904 2911 2955 2964 2989", "structure_Å": "C1 0.00 0.00 1.19; H2 -0.33 0.41 2.16; H3 0.64 -0.88 1.41; C4 -1.14 -0.30 0.21; C5 -2.39 -0.82 0.82; H6 -2.34 -0.99 1.90; C7 -3.86 0.62 1.13; C8 -4.08 0.54 2.63; H9 -4.77 1.33 2.96; H10 -4.52 -0.42 2.95; H11 -3.14 0.68 3.20; Al(s) 0.65 1.55 0.04; Al(s) -0.35 -0.74 -1.64; Al(s) -2.42 1.32 -0.05; Cu(s) -4.16 -0.95 -0.24; Al(s) -2.45 -2.73 -0.08; Al(s) -5.34 1.35 -0.04"}}, "notes_on_the_results": {"doubts": ["The top moves an atom of the slab by 0.93 Å, so it doesn't simply lie on the face as that was cut."]}, "run_times": ["a search for a fragment's poses with the learned potential PET-MAD (83 atoms): 633 s on 16 vCPUs (AMD EPYC).", "a search for a step's saddles with the learned potential PET-MAD (83 atoms): 1,456 s on 16 vCPUs (Intel Xeon).", "rev-vdW-DF2 search for a saddle and its ends in our DFT code, with the learned potential PET-MAD choosing the steps (83 atoms): 326 s on 16 vCPUs (Intel Xeon).", "rev-vdW-DF2 relaxation of a slab in our DFT code (72 atoms): 53 s on 16 vCPUs (Intel Xeon).", "rev-vdW-DF2 single point on a slab in our DFT code, with a search for lower electronic states, 3 runs (72 to 83 atoms): 18 to 486 s each on 16 vCPUs (AMD EPYC, Intel Xeon).", "r²SCAN+rVV10 single point on a slab in our DFT code, with a search for lower electronic states, 2 runs (72 to 83 atoms): 152 to 195 s each on 16 vCPUs (AMD EPYC, Intel Xeon).", "optB88-vdW single point on a slab in our DFT code, with a search for lower electronic states, 2 runs (72 to 83 atoms): 28 to 47 s each on 16 vCPUs (AMD EPYC).", "RPBE single point on a slab in our DFT code, with a search for lower electronic states, 2 runs (72 to 83 atoms): 21 to 39 s each on 16 vCPUs (AMD EPYC).", "searches for saddles and their ends with a learned potential, and not DFT (83 atoms): 9 s on one shared H100.", "rev-vdW-DF2 force constants of an adsorbate by finite differences in our DFT code, 2 runs (83 atoms): 469 to 733 s each on 16 vCPUs (AMD EPYC, Intel Xeon)."]}